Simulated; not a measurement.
{"formula": "SrBi2Mo4O16", "space_group": "C2/c", "property": "electric field gradients and quadrupole couplings", "method": {"name": "r²SCAN", "program": "dft", "known_error": "In our tests on 74 crystals, 83 quadrupole couplings of various elements lay typically 10% from the measured ones, and within 25% four times in five, though small ones can be far off."}, "notes": ["The gradients are for atoms at rest. Vzz is the tensor's principal value of largest size. A coupling is the size of eQVzz/h, for the isotope's tabulated quadrupole moment Q (Stone, IAEA, INDC(NDS)-0833, 2021, and for Bi arXiv:2503.19488). A site's number counts its element's sites in the structure's order. The gradients are calculated with harder PAW data than usual, which can change the gradients at elements other than Bi by about a tenth.", "Spin–orbit coupling is left out, which can move the gradients at and beside Bi. In our tests it moved some heavy elements' by next to nothing, and Bi's in Bi₂Se₃ by over half.", "The remaining notes are on the crystal's structure and ground state.", "With spin–orbit coupling a gap in r²SCAN is usually too narrow, so it needn't be nearer the real one than the gap without."], "caution": "Some of these results are doubtful; see the notes after them.", "values": {"sites": {"Sr": {"Vzz_1e21_V_per_m2": -7.52, "asymmetry": 0.37, "isotope": "87Sr", "quadrupole_coupling_size_MHz": 55.5, "highest_NQR_line_MHz": 9.14}, "Bi": {"Vzz_1e21_V_per_m2": -8.77, "asymmetry": 0.49, "Vzz_axis": "towards a neighbouring O", "isotope": "209Bi", "quadrupole_coupling_size_MHz": 89.5, "highest_NQR_line_MHz": 14.6}, "Mo1": {"Vzz_1e21_V_per_m2": 5.54, "asymmetry": 0.27, "isotope": "95Mo", "quadrupole_coupling_size_MHz": 2.95, "highest_NQR_line_MHz": 0.872}, "Mo2": {"Vzz_1e21_V_per_m2": 6.29, "asymmetry": 0.8, "isotope": "95Mo", "quadrupole_coupling_size_MHz": 3.34, "highest_NQR_line_MHz": 0.915}, "O1": {"Vzz_1e21_V_per_m2": 2.22, "asymmetry": 0.96, "isotope": "17O", "quadrupole_coupling_size_MHz": 1.38, "highest_NQR_line_MHz": 0.366}, "O2": {"Vzz_1e21_V_per_m2": 1.24, "asymmetry": 0.78, "isotope": "17O", "quadrupole_coupling_size_MHz": 0.766, "highest_NQR_line_MHz": 0.21}, "O3": {"Vzz_1e21_V_per_m2": 3.73, "asymmetry": 0.92, "isotope": "17O", "quadrupole_coupling_size_MHz": 2.31, "highest_NQR_line_MHz": 0.619}, "O4": {"Vzz_1e21_V_per_m2": 3.53, "asymmetry": 0.67, "isotope": "17O", "quadrupole_coupling_size_MHz": 2.18, "highest_NQR_line_MHz": 0.611}, "O5": {"Vzz_1e21_V_per_m2": 1.96, "asymmetry": 0.8, "isotope": "17O", "quadrupole_coupling_size_MHz": 1.22, "highest_NQR_line_MHz": 0.332}, "O6": {"Vzz_1e21_V_per_m2": 4.89, "asymmetry": 0.69, "isotope": "17O", "quadrupole_coupling_size_MHz": 3.02, "highest_NQR_line_MHz": 0.842}, "O7": {"Vzz_1e21_V_per_m2": -4.15, "asymmetry": 0.46, "isotope": "17O", "quadrupole_coupling_size_MHz": 2.57, "highest_NQR_line_MHz": 0.742}, "O8": {"Vzz_1e21_V_per_m2": 4.42, "asymmetry": 0.43, "isotope": "17O", "quadrupole_coupling_size_MHz": 2.73, "highest_NQR_line_MHz": 0.792}}}, "structure": {"cell": {"a": 5.295, "b": 12.699, "c": 19.122, "beta": 90.93}, "sites": [["Sr", "4e", 0, 0.0288, 0.25], ["Bi", "8f", 0.0021, 0.1481, 0.4604], ["Mo", "8f", 0.0066, 0.2627, 0.8431], ["Mo", "8f", 0.0124, 0.4419, 0.0948], ["O", "8f", 0.1221, 0.141, 0.8183], ["O", "8f", 0.1286, 0.4198, 0.3267], ["O", "8f", 0.1466, 0.3272, 0.0517], ["O", "8f", 0.1588, 0.2462, 0.5745], ["O", "8f", 0.2145, 0.3103, 0.7172], ["O", "8f", 0.2333, 0.1456, 0.1398], ["O", "8f", 0.2371, 0.4859, 0.4635], ["O", "8f", 0.2451, 0.4581, 0.6096]], "relaxed_in": "r²SCAN", "starting_structure": "a guess, made by putting other elements into another crystal's structure, and relaxing or resizing it with learned potentials"}, "ground_state": {"method": "r²SCAN", "program": "dft", "energy_above_hull_meV_per_atom": 5, "magnetic_order": "none"}, "notes_on_the_results": {"notes": ["By Löwdin's projections, Bi's p orbital along the axis of Vzz holds 0.49 electrons, and the two across it 0.48 each on average. These counts move charge from anions to cations, so they compare only between sites with like neighbours, and to about 0.03 electron. In our tests an imbalance of under 0.2 electron followed the gradient poorly.", "Where the asymmetry is near 1, Vzz's sign and axis say little.", "The remaining notes are on the crystal's structure and ground state.", "The ground state's band edges weren't searched for again with spin–orbit coupling, so its gap with that may be too wide.", "Without spin–orbit coupling, a wide gap in r²SCAN of an oxide of Bi is typically within about 10% of the measured edge of absorption."]}, "run_times": {"this_property": ["r²SCAN single point with electric field gradients (46 atoms, 75 k-points, 800 eV cutoff): 80 s on 16 vCPUs (AMD EPYC).", "r²SCAN single point (46 atoms, 75 k-points): 41 s on 16 vCPUs (AMD EPYC).", "Together these used 32 vCPU-minutes."]}}